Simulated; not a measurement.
{"formula": "K2HoNpO6", "space_group": "Fm-3m", "property": "refractive index and optical absorption", "method": {"name": "r²SCAN by independent particles, moved to HSE06's gap, without excitons, local fields, phonons or spin–orbit coupling", "program": "our DFT code", "known_error": "We have no test with 4f electrons held in the core, and in our tests on 54 other crystals with direct gaps over 1.2 eV, it missed the refractive index measured below the gap by 3% on average."}, "notes": ["The onsets share the error of HSE06's gap. In our three tests on gaps that end in an empty f level, HSE06 without spin–orbit coupling lay 0 to 1.1 eV above the measured optical gap.", "Coordinates of k are in the reciprocal axes of the conventional cell.", "The remaining notes are on the crystal's structure and ground state.", "Ho is calculated as trivalent, with its 4f electrons held in the core, so their moment and levels are left out. Its PAW file is pslibrary's, regenerated with an added f projector that was set by agreement with VASP.", "Where empty 5f levels set the gap, that in r²SCAN can be far narrower than a hybrid functional's, and we haven't tested it against measurement.", "With spin–orbit coupling a gap in r²SCAN is usually too narrow, so it needn't be nearer the real one than the gap without.", "The ground state's values with spin–orbit coupling are our DFT code's without it, plus the changes that VASP finds in r²SCAN, since our DFT code can't add it with our PAW files that hold 4f electrons in the core."], "caution": "Some of these results are doubtful; see the notes after them.", "values": {"refractive_index_at_long_wavelengths": 2.02, "electronic_permittivity": 4.08, "refractive_index_at_589_nm": 2.1, "abbe_number": 17, "onset_of_direct_absorption_at_1_per_μm_eV": 3.92, "onset_above_band_gap_eV": 0.84, "onset_of_direct_absorption_at_10_per_μm_eV": 3.99, "direct_absorption_at_589_nm_per_μm": 0, "efficiency_of_an_ideal_solar_cell_0.5_μm_thick_by_direct_absorption_percent": 0.2}, "structure": {"cell": {"a": 8.492}, "sites": [["K", "8c", 0.25, 0.25, 0.25], ["Ho", "4a", 0, 0, 0], ["Np", "4b", 0.5, 0.5, 0.5], ["O", "24e", 0.2628, 0, 0]], "relaxed_in": "r²SCAN", "starting_structure": "a calculated one from the Alexandria database"}, "ground_state": {"method": "r²SCAN", "program": "our DFT code", "energy_above_hull_meV_per_atom": 10, "magnetic_order_without_4f_moments": "none"}, "notes_on_the_results": {"notes": ["Every transition is moved up by 1.69 eV, which makes the least direct gap 3.09 eV, as in HSE06. That is also its band gap, to within 0.02 eV.", "The transition across r²SCAN's least direct gap, at a point near k = (0.57, 0.48, 0), is forbidden or nearly so: its Kane energy 2|p|²/m is under 0.01 eV. No transition at that point up to 3.0 eV higher has a mean Kane energy of 1 eV.", "Direct absorption that is under 1 per μm, but can still matter in a thick piece, begins at the least direct gap of 3.09 eV.", "Up to 10 eV, the mean ε₂, smoothed by 0.1 eV, has 5 peaks, of which the lowest in energy and the most prominent are 5.2 at 4.3 eV, 5.4 at 5.8 eV, 5.8 at 7.2 eV and 4.0 at 9.6 eV.", "Sunlight (AM1.5G) offers 1.4 mA/cm² above the band gap of 3.08 eV, of which a film 500 nm thick on a mirror, with no reflection at its front, absorbs 0.1. With only the radiative loss of a perfect absorber with that gap, a film's efficiency would be 0.2%. That is as uncertain as the absorption near the edge.", "The shift exceeds the gap that it corrects, so the strength of the absorption near the edge is uncertain. With an empty 5f shell, the real absorption can begin far under HSE06's gap. UO₃'s begins about 1 eV under it (Wei et al., Chem. Sci. 16, 6744, 2025), and uranyl salts absorb from 2.5 eV (Skrodzki et al., Sci. Rep. 8, 11629, 2018), though our HSE06 gives UO₂F₂ a gap of 5.0 eV. If p, d or f levels of Np form a band edge, spin–orbit coupling mixes them, which can brighten a weak or forbidden transition, though not one that parity forbids. The 4f electrons of Ho are held in the core, so every transition from or to them is missing, and the real crystal can absorb light below these onsets. r²SCAN misplaces the f levels of Np, so the transitions from or to them are unreliable.", "Spin–orbit coupling, which is left out, narrows the least direct gap by an estimated 0.35 eV, and may move the onsets by as much. The Abbe number would be lower, with the edge so near to blue light. A solar cell's efficiency could be far from this one.", "The remaining notes are on the crystal's structure and ground state.", "The ground state's band edges weren't searched for again with spin–orbit coupling, so its gap with that may be too wide."]}, "run_times": {"this_property": ["Our DFT code, HSE06 single point with band energies (10 atoms, 5×5×5 k-mesh, bands at 4 k-points): 83 s on 16 vCPUs (Intel Xeon).", "Our DFT code, r²SCAN single point with independent-particle optics, 2 runs (10 atoms, 5×5×5 k-mesh): 8 s (1 k-point for the optics, 31 empty bands) and 44 s (50 empty bands, k·p interpolation between the k-points) on 4 vCPUs (Intel Xeon).", "Together these used 26 vCPU-minutes."]}}